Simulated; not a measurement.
{"formula": "CsTmCdTe3", "space_group": "Cmcm", "property": "the gap and the moments in a hybrid functional", "method": {"name": "a hybrid functional, starting from the crystal as relaxed in r²SCAN+rVV10", "program": "dft", "settings": {"hybrid": "PBE0"}, "run_in": "PBE0", "as_run": ["The DFT code calculated the crystal as relaxed in r²SCAN+rVV10, with no atom moved, in PBE0, which has 25% exact exchange at every range, with the rest of exchange and correlation from PBE."], "in_general": "Bands and any moments are made self-consistent in the hybrid from the ground state's magnetic order, with atoms held and without spin–orbit coupling. The less a crystal screens, the more exact exchange it needs. In our tests against 125 nonmagnetic solids' measured gaps, HSE06 was mostly nearer where PBE0 gave under 5 eV, which averaged 0.5 too wide. PBE0 was nearer above. Beyond 6.5 eV both fell short. The DFT code gives the levels and the moments, and our own scripts find the band edges among them.", "caveats": ["The 4f electrons of Tm are held in the core, so these bands lack their levels, some of which may really lie inside a gap.", "Spin–orbit coupling, which is left out, may narrow this gap. In our tests on 257 tellurides, pooled over methods from PBE and r²SCAN to hybrids and G₀W₀, it took 0.2 eV off the gap in the median, and up to 0.6.", "Our PAW files hold the 4f electrons of Tm in the core, as those of a trivalent ion, so its 4f moments and levels are left out unless a method treats that shell by name."]}, "notes": ["The DFT code calculated the crystal as relaxed in r²SCAN+rVV10, with no atom moved, in PBE0, which has 25% exact exchange at every range, with the rest of exchange and correlation from PBE.", "The 4f electrons of Tm are held in the core, so these bands lack their levels, some of which may really lie inside a gap."], "structure": {"cell": {"a": 4.453, "b": 16.736, "c": 11.683}, "sites": [["Cs", "4c", 0, 0.2509, 0.25], ["Tm", "4a", 0, 0, 0], ["Cd", "4c", 0, 0.5418, 0.25], ["Te", "4c", 0, 0.9363, 0.25], ["Te", "8f", 0, 0.3766, 0.5427]], "relaxed_in": "r²SCAN+rVV10", "starting_structure": "a measured one from the Crystallography Open Database"}, "values": {"band_gap_by_PBE0_in_eV": 2.85}, "notes_on_the_results": {"notes": ["Band gap (PBE0): 2.85 eV, indirect, from Γ to the zone-boundary point k = (0, 1, 0). The least direct gap is 2.92 eV, at Γ. Spin–orbit coupling, which is left out, may narrow this gap. In our tests on 257 tellurides, pooled over methods from PBE and r²SCAN to hybrids and G₀W₀, it took 0.2 eV off the gap in the median, and up to 0.6. r²SCAN+rVV10's own gap is 1.84 eV, and its least direct gap is 1.90 eV. Here k is in the reciprocal axes of the conventional cell."]}, "run_times": {"this_calculation": ["PBE0 single point with band energies (12 atoms, 24 k-points, bands at 3 k-points): 5.4 min on 16 vCPUs (Intel Xeon)."]}}